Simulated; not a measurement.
{"material": "amorphous Ge₂₁S₆₁Te₁₈", "nominal_atomic_percent": {"Ge": 21.0, "S": 61.0, "Te": 18.0}, "how_its_cells_were_made": "A learned potential (a NEP) cooled 6 melts of about 100 atoms (starting temperature 1200 K) at 0.7 K/ps, under 0.3 GPa, and another, PET-MAD, annealed them. VASP, in r²SCAN+rVV10 without spin, then relaxed each glass's atoms and volume at 0 K. The melts were cooled under a load, which was chosen to bring six trial glasses near their measured densities. So fast a quench leaves more disorder than a real glass has, and the composition may really crystallise or unmix.", "cell": "Number 1 of 6. One cell's values scatter about the glass's.", "atoms_in_the_cell": {"Ge": 21, "S": 61, "Te": 18}, "structure": {"method": "A learned potential's quench, last relaxed in r²SCAN+rVV10 by our DFT code.", "cubic_cell_side_angstrom": 14.134, "positions_angstrom": {"Ge": [[8.18, 6.84, 12.87], [9.43, 13.82, 4.91], [10.47, 12.48, 10.9], [2.32, 11.16, 11.02], [6.73, 6.45, 7.74], [13.37, 11.68, 12.76], [11.94, 5.24, 2.95], [0.04, 0.81, 14.06], [6.45, 4.13, 0.19], [9.62, 12.27, 8.07], [7.43, 12.89, 2.13], [5.33, 1.9, 8.73], [10.81, 6.17, 14.05], [4.85, 10.73, 2.76], [3.32, 0.12, 9.67], [4.95, 1.85, 12.13], [5.65, 4.21, 6.25], [10.8, 9.14, 7.41], [13.24, 12.77, 2.12], [8.37, 8.01, 9.67], [7.39, 0.91, 0.22]], "S": [[9.17, 1.6, 3.75], [3.37, 11.95, 12.77], [10.63, 4.39, 4.64], [0.17, 0.35, 7.08], [9.08, 7.35, 0.71], [5.51, 13.88, 9.32], [13.42, 7.13, 8.29], [0.13, 2.88, 13.3], [13.95, 13.73, 12.17], [11.19, 11.14, 12.53], [8.26, 12.16, 4.04], [12.59, 7.32, 13.41], [7.73, 8.68, 11.7], [2.94, 0.97, 11.7], [10.48, 8.75, 9.58], [4.68, 12.18, 4.4], [0.28, 10.24, 11.4], [10.45, 3.04, 9.37], [2.89, 10.47, 1.76], [4.54, 2.98, 14.01], [11.22, 4.3, 1.06], [10.45, 7.33, 6.17], [11.73, 11.83, 3.47], [11.64, 12.56, 8.99], [1.9, 12.62, 9.3], [8.94, 13.48, 0.6], [8.2, 5.81, 9.3], [4.71, 5.48, 7.86], [13.97, 4.18, 3.18], [6.64, 4.81, 2.27], [3.17, 1.76, 8.12], [11.61, 13.2, 5.0], [0.01, 4.02, 6.62], [3.65, 7.03, 0.98], [12.79, 10.13, 7.17], [6.24, 5.79, 12.84], [1.92, 0.6, 1.04], [7.24, 5.69, 5.69], [5.59, 3.25, 10.51], [6.4, 0.19, 12.48], [3.7, 9.64, 10.2], [11.05, 2.4, 4.27], [13.85, 11.13, 0.74], [8.27, 2.9, 13.95], [6.88, 8.64, 8.11], [1.49, 5.26, 6.25], [6.8, 2.52, 7.22], [5.69, 8.8, 3.56], [9.32, 10.62, 6.63], [0.66, 10.08, 4.21], [9.87, 5.58, 12.1], [2.49, 6.57, 11.46], [8.51, 11.91, 9.99], [4.41, 3.27, 4.73], [8.86, 14.11, 7.06], [11.67, 2.15, 8.0], [6.21, 0.64, 2.11], [6.38, 11.18, 1.2], [10.24, 0.34, 11.91], [12.38, 0.46, 1.2], [12.0, 7.41, 2.9]], "Te": [[14.08, 7.42, 1.2], [1.1, 11.79, 5.77], [3.61, 9.66, 13.75], [12.38, 2.87, 11.76], [4.1, 8.31, 5.29], [8.83, 1.53, 10.41], [14.08, 8.42, 6.02], [4.28, 5.06, 2.95], [0.4, 1.74, 5.07], [2.02, 5.94, 13.82], [13.19, 5.2, 10.35], [2.28, 8.95, 8.26], [11.88, 5.63, 7.35], [13.8, 1.64, 9.16], [1.74, 4.62, 10.27], [3.79, 10.79, 6.49], [1.44, 13.58, 3.27], [1.29, 5.97, 3.76]]}}, "density": {"method": "The volume that VASP's r²SCAN+rVV10 gave after the learned potential's quench.", "known_error": "It was about 4% under the measured density in 32 chalcogenide glasses and films.", "g_per_cm3": 3.4}, "thermal_conductivity": {"method": "Calculated by the harmonic theory of Allen and Feldman, in r²SCAN+rVV10 without spin, by our plane-wave PAW DFT code. That relaxed the cell's atoms again at its volume, to 0.003 eV/Å, and found its force constants by perturbation theory, at 300 eV and Γ. They were interpolated to 4×4×4 wavevectors. The long-ranged forces of the Born charges are left out in this cell, where the filled and empty levels at that k-point, which may be a defect's, lie within 0.5 eV, and the levels there are smeared by 0.05 eV. A mode's diffusivity sums its couplings to the others by the heat flux, and we gave that sum's delta function a Gaussian's standard deviation of 0.52 meV, which is four spacings of the lower half of the modes. The modes have Bose–Einstein statistics, and the structure is frozen at every temperature. Anharmonicity, the long free paths of sound waves, any electrons' heat and a film's interfaces are left out.", "known_error": "It usually reads low, and it failed its check on changes. For about 35 chalcogenide glasses and films at room temperature, it gave a median of about 0.75 of the measured value, and 0.6 to 1.15 for eight in ten. Most bulk selenides read about 0.7, as did Ge₂Sb₂Te₅, the best-measured film, while one laboratory's films and two Te-rich glasses mostly read high. It followed the changes among bulk Ge–Ga–Se glasses, but among like tellurides it did worse than assuming none. Other temperatures are unchecked, and many such glasses soften or crystallise below 600 K.", "at_300_k_w_per_m_k": 0.174, "along_x_y_and_z_at_300_k_w_per_m_k": [0.142, 0.153, 0.226], "by_temperature_w_per_m_k": {"100 K": 0.149, "150 K": 0.162, "200 K": 0.168, "250 K": 0.172, "300 K": 0.174, "400 K": 0.176, "500 K": 0.177, "600 K": 0.178}}, "run_times": ["r²SCAN+rVV10 relaxation, perturbation theory and Allen–Feldman sums in our DFT code (100 atoms): 616 s on 16 vCPUs (AMD EPYC)."]}